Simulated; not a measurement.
{"film": "amorphous In–Zn oxide (In:Zn = 1:3)", "defect": "one added H", "method": "Plane-wave PAW DFT in VASP 6.6.1, with the potentials In_d, Ga_d_GW, Zn, O and H, at 450 eV, in a periodic amorphous cell of about 72 metal atoms, made self-consistent at the one k-point (¼, ¼, ¼). Each run begins with a rough one in PBEsol, which in a charged cell gives a BRMIX warning, as it starts from neutral atoms. Every run is a single point at a structure that r²SCAN relaxed in our DFT code, in a cell that a learned potential had quenched. A defect's structure is a minimum from a search about one site. It needn't be the lowest there, nor its charge the stable one. The cell has one defect for about 100 O, and a uniform background cancels any charge. Its O are matched to the perfect film's by the least movement, which also names any vacant site, and a distance from the defect is from the nearest of that site and its H. r²SCAN and LAK are meta-GGAs, and HSE06 is a screened hybrid. A shift is a core electron's binding energy, as XPS sees it, less its element's mean in the perfect cell. An initial-state shift has no hole, and is that of the depth of r²SCAN's 1s level, for the metals too. A shift with the hole comes from the cost in total energy of taking an electron from one atom's O 1s, In 3d, Ga 2p or Zn 2p shell and out of the cell, while the valence electrons relax, without spin, and the atoms and the other core electrons are held. That cost less the 1s level's depth is set against its mean over eight O, or two atoms of that metal, drawn at random from the perfect cell, and the difference is added to the initial-state shift. A defect's cell is aligned with the perfect one on the levels of the half of the atoms that lie furthest from the defect. The atoms described are any hydroxyl's O, the nearest metal to any H on metal and, where electrons are trapped, the nearby metal or pair of metals whose spheres gain most s electrons in r²SCAN. Beside an H, those must also match the metals that hold the electrons in our DFT code. If that leaves no O or no metal, the most changed one is added, which is that within 4 Å whose 1s level the defect moves most, up or down. In, Ga and Zn count as bonded to O within 2.65, 2.35 and 2.5 Å, and to H within 2.45, 2.2 and 2.25, and H to O within 1.3.", "film's_making": "The film is modelled by 7 cubic, periodic and stoichiometric cells of 153 atoms, with no surface and no hydrogen of their own. A learned potential cooled each from a melt, at 30 K/ps from 1,900 to 700 K, at no pressure. Most compositions were cooled more slowly, but those like this one then tend to crystallise. 3 more of this film's cells were dropped for beginning to crystallise. r²SCAN relaxed the cells to zero pressure, though a cube keeps a shear stress of about 1 GPa, and aged them: it put a vacancy (neutral, and +2) or a proton at each O, or a hydride beside each metal atom, relaxed, undid that and relaxed again, and kept any form that was over 0.04 eV lower with no O–O or metal–metal bond. A wider search can still find lower ones. A sputtered or ALD film isn't made so, and its structure may differ.", "known_errors": "An initial-state shift can have the wrong sign beside a defect: in our first 450 or so defects, r²SCAN's hole added 0.4 to 1.0 eV at a hydroxyl, and took 0.3 to 1.0 eV from a metal with trapped electrons, 0.2 ± 0.1 from a hydride's metal and 0.1 ± 0.2 from an O beside a vacancy. Beside a charged defect that was alone, with no free carriers, the shifts would be roughly 0.2 eV higher for each positive charge and lower for each negative one, which can be 100% of them, and that isn't added. The few drawn atoms leave the zero of the shifts with a hole unsure by about 0.04 eV, or 8% of a shift of 0.5 eV. In five defects' cells, a cutoff of 600 eV or four k-points moved r²SCAN's shifts by at most 0.01 eV, or 2% of their mean size. Between gases, such shifts were within about 5% of those of PySCF with all electrons, though each metal had only two or three gases. No larger cell was tried, and no second code has repeated a film.", "lab_check": "Against hydroxyls' measured O 1s shifts in eight crystalline hydroxides and oxyhydroxides, r²SCAN's were 14% (0.16 eV) off on average, mostly too small, which passes our bar of 25%. LAK's and HSE06's were 12% off. In amorphous InGaZnO₄, ZnGa₂O₄ and ZnAl₂O₄, seven separations of O 1s from a metal's line, less the same in that metal's own oxide, were 92% (0.23 eV) off in r²SCAN, which misses that bar, though the sources themselves scatter by 0.1 to 0.3 eV. The shifts of metal–metal bonds in GaSe and InSe had the right sign and were 33% too small, but are too few for a test. No shift at a vacancy or a hydride was checked.", "series": "XPS shifts: added H atoms in amorphous In–Zn oxide (In:Zn = 1:3)", "cell": {"name": "cell 3, site 134", "atoms_with_no_defect": "In18 Zn54 O81", "side_Å": 12.39, "film's_density_g/cm³": 6.03}, "charge": "−1", "hydrogen_is": "H on metal", "atoms_within_4_Å_of_the_defect_or_described_below,_by_their_numbers_in_this_cell,_xyz_in_Å": "H 153: 0.00 0.00 0.00; Zn 55: -0.59 0.27 -1.54; Zn 48: 1.48 0.73 0.46; O 134: 1.35 -0.81 1.87; Zn 51: 1.35 -2.05 0.24; O 104: 2.37 -0.69 -0.69; O 74: -2.08 1.35 -0.69; O 80: -1.51 0.71 1.98; Zn 61: -2.62 -0.43 0.35; O 129: -1.97 -1.19 -1.44; Zn 68: -1.35 2.28 0.81; O 97: 1.27 2.61 -0.35; O 93: 0.97 0.91 -2.61; Zn 19: 1.68 -0.97 -2.59; In 12: -0.19 -0.46 3.22; O 115: -0.06 -3.32 0.04; Zn 66: -1.00 -2.92 -1.66; O 82: 2.52 1.74 1.92; O 84: 0.28 -2.21 -2.90; O 98: -2.65 -2.08 1.59; Zn 67: 2.40 2.27 -1.96; Zn 45: -1.20 -3.32 1.69", "about_this_form": ["This form came from a search for H on metal, which usually isn't the lowest at this charge: in r²SCAN a hydroxyl beside a metal–metal bond is often lower."], "atoms": [{"line": "O 1s of atom 84", "is": "the most changed O within 4 Å", "neighbours_(and_how_many_O_each_metal_has)": "Zn at 1.86 Å (4 O), Zn at 1.90 Å (4 O), Zn at 1.92 Å (4 O)", "from_the_defect_Å": 3.65, "in_the_perfect_film": "Zn at 1.91 Å (4 O), Zn at 1.93 Å (4 O), Zn at 1.97 Å (4 O), Zn at 2.18 Å (4 O)", "moved_from_there_Å": 0.49, "initial-state_shift_in_r²SCAN_eV": -0.99, "of_which_the_change_from_the_perfect_film_eV": -0.63, "shift_with_the_hole_eV": {"r²SCAN": -0.89, "LAK": -0.92, "HSE06": -0.97}}, {"line": "Zn 2p of atom 55", "is": "the nearest metal to an H on metal", "neighbours": "O at 2.00, 2.01 and 2.02 Å; H at 1.67 Å; nearest metal Zn at 2.80 Å", "from_the_defect_Å": 1.67, "in_the_perfect_film": "O at 2.01, 2.02, 2.02 and 2.18 Å; nearest metal Zn at 2.78 Å", "moved_from_there_Å": 0.48, "initial-state_shift_in_r²SCAN_eV": 0.34, "of_which_the_change_from_the_perfect_film_eV": -0.25, "shift_with_the_hole_eV": {"r²SCAN": 0.01, "LAK": -0.04, "HSE06": -0.01}}], "other_atoms_within_4_Å": {"columns": "the atom (and its neighbours), its distance from the defect in Å, its initial-state shift in r²SCAN, and the change in that from the perfect film, in eV", "rows": ["Zn 48 (4 O and 1 H, was 4 O) 1.71 0.06 -0.23", "O 134 (InZn3) 2.45 -0.20 -0.37", "Zn 51 (4 O) 2.47 -0.09 -0.16", "O 104 (Zn4) 2.56 -0.44 -0.29", "O 74 (InZn3) 2.57 -0.15 -0.17", "O 80 (In2Zn2) 2.59 -0.08 -0.14", "Zn 61 (5 O) 2.67 -0.16 0.02", "O 129 (Zn4) 2.72 -0.54 -0.07", "Zn 68 (4 O) 2.77 0.19 -0.07", "O 97 (Zn4) 2.92 -0.41 -0.34", "O 93 (Zn4) 2.93 -0.04 -0.01", "Zn 19 (4 O) 3.24 -0.69 -0.16", "In 12 (5 O) 3.26 0.08 -0.02", "O 115 (Zn4) 3.32 -0.18 -0.10", "Zn 66 (4 O) 3.51 -0.83 -0.28", "O 82 (Zn4) 3.61 -0.01 -0.19", "O 98 (Zn4) 3.73 0.06 0.05", "Zn 67 (5 O) 3.84 -0.11 -0.14", "Zn 45 (4 O) 3.92 -0.14 -0.04"]}, "initial-state_shifts_in_r²SCAN_of_the_cell's_81_O": {"mean_change_from_the_perfect_film_of_the_11_within_4_Å_eV": -0.2, "greatest_eV": {"here": 0.59, "at_the_same_sites_in_the_perfect_film": 0.59}, "number_over_+0.8_eV": {"here": 0, "at_the_same_sites_in_the_perfect_film": 0}}, "rough_addition_to_the_shifts_beside_the_defect_if_it_were_alone,_with_no_background_or_free_carriers,_as_a_point_charge_in_the_film's_calculated_static_permittivity_eV": -0.2, "mean_seconds_for_one_hole_on_16_vCPUs,_with_the_last_two_starting_from_r²SCAN's_orbitals": {"the start in PBEsol": 189, "r²SCAN": 342, "LAK": 498, "HSE06": 2115}, "run_times": ["r²SCAN ground state, with core levels and field gradients, in VASP, 2 runs (153 to 154 atoms): 362 to 522 s each on 16 vCPUs (AMD EPYC).", "single points with a core hole in r²SCAN, then LAK, then HSE06, in VASP, 2 runs (154 atoms): 2,577 to 3,714 s each on 16 vCPUs (AMD EPYC, Intel Xeon).", "LAK ground state, with core levels and field gradients, in VASP (154 atoms): 589 s on 16 vCPUs (Intel Xeon).", "HSE06 ground state, with core levels and field gradients, in VASP (154 atoms): 2,707 s on 16 vCPUs (AMD EPYC)."]}